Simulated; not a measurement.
{"formula": "Rb2SnTe3", "space_group": "P-1", "property": "Bader charges", "method": {"name": "r²SCAN+rVV10, with Bader's analysis of the density", "program": "our DFT code", "known_error": "In our tests on over 100 crystals, our DFT code's and VASP's mean charges of an element differed by 0.01 e in the median, and by about 0.3 e at most, in perchlorates, where our DFT code's match a calculation with all the electrons."}, "notes": ["Sites are numbered by element in the order of the structure's list, and are given only where an element's atoms differ by 0.05 e or more.", "A Bader charge is not an oxidation state: in a salt it's usually smaller, and in an alloy it also counts how the atoms share the space.", "Our own script averages the atoms' charges, and gives any maximum of the density on a bond between two like atoms of a non-metal or metalloid to those atoms.", "The values leave out spin–orbit coupling.", "The remaining notes are on the crystal's structure and ground state.", "The gap in r²SCAN+rVV10 is typically 20 to 30% too narrow, by our tests.", "With spin–orbit coupling a gap in r²SCAN+rVV10 is usually too narrow, so it needn't be nearer the real one than the gap without."], "caution": "The crystal's structure or ground state is in some doubt; see the notes after the results.", "values": {"mean_charges_e": {"Rb": 0.8, "Sn": 0.79, "Te": -0.8}, "charges_of_unlike_sites_e": {"Te1": -0.86, "Te2": -0.66, "Te3": -0.86}, "mean_basin_volumes_Å3": {"Rb": 30.9, "Sn": 26.2, "Te": 55.5}}, "structure": {"cell": {"a": 7.478, "b": 8.1, "c": 9.595, "alpha": 74.25, "beta": 74.85, "gamma": 67.88}, "sites": [["Rb", "2i", 0.1191, 0.2042, 0.1014], ["Rb", "2i", 0.3691, 0.5195, 0.3194], ["Sn", "2i", 0.351, 0.0615, 0.6883], ["Te", "2i", 0.1448, 0.4103, 0.7091], ["Te", "2i", 0.2675, 0.9496, 0.4616], ["Te", "2i", 0.3638, 0.7973, 0.9325]], "relaxed_in": "r²SCAN+rVV10", "starting_structure": "a calculated one from the Alexandria database"}, "ground_state": {"method": "r²SCAN+rVV10", "program": "our DFT code", "energy_above_hull_meV_per_atom": 21, "magnetic_order": "none"}, "notes_on_the_results": {"notes": ["The remaining notes are on the crystal's structure and ground state.", "The crystal lies 21 meV per atom above another structure of this formula, one built by analogy with a form of K₂SnTe₃, in space group Cmce."]}, "run_times": {"this_property": ["Our DFT code, r²SCAN+rVV10 single point with Bader charges (12 atoms, 90 k-points): 19 s on 16 vCPUs (AMD EPYC)."]}}